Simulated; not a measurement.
{"conductor": "Mo (bcc)", "boundary": "Σ19 (116)[1-10] symmetric tilt boundary", "disorientation_deg": 26.5, "guest": "Ag", "series": ["The resistance that guests add to the Σ19 (116)[1-10] symmetric tilt boundary of Mo (bcc)", "The resistance that Ag adds to conductors' grain boundaries"], "method": "Landauer transmission at zero bias between two semi-infinite perfect crystals, from plane-wave PAW DFT in our DFT code, in r²SCAN, PBEsol and LAK (the meta-GGA of Lebeda, Aschebrock and Kümmel), all on one structure. The junction's potential comes from a slab of 97 atoms, with about 15 Å or more of each crystal, k-points that span 38 Å or more, a Gaussian smearing of 0.1 eV and no search for lower electronic states. Each crystal's potential comes from a bulk run of its own. The plane waves fade out smoothly around 450 eV in r²SCAN, 330 eV in PBEsol and 570 eV in LAK. The conductance per area, G, is averaged over the electrons' energies at 300 K, with the atoms at rest, and is summed over 971 inequivalent k-points in r²SCAN, which the program refined. With G₁ and G₂ the perfect crystals' ballistic conductances, the specific resistance is 1/G − (1/G₁ + 1/G₂)/2, a formula that takes the arriving electrons' directions to be randomised. 1 fΩ m² is 10⁻¹⁵ Ω m². Those sizes and methods are of the cell with 3.27 guests per nm². The clean boundary has the same cutoffs, in its own repeat.", "structure_found_by": "The clean boundary is flat, ordered and at 0 K. 2,052 trials on interatomic potentials, ranked by the learned potential PET-MAD, proposed its forms. r²SCAN relaxed the best in a periodic bicrystal, whose boundaries are about 14 Å apart, and this is the lowest that ended soundly, or the simplest that ties with it. It was then set between two perfect crystals at r²SCAN's lattice, which were held at the offset of that bicrystal's grains, and r²SCAN relaxed the 20 Å between them again, in a slab with about 7 Å or more of each. At 1.63 guests per nm², a learned potential proposed the guest's sites, r²SCAN relaxed 6 of them, and the lowest sound one was taken. Each denser cell starts from that site in a smaller repeat, with no new search, so it needn't be the lowest form at its coverage, and whether it would form wasn't calculated. Every cell was relaxed as a bicrystal with guests at one of its two boundaries, whose grains could part and slide, and then between perfect crystals as the clean one was. The guests are an ordered array, and not a random one. The dilute guest had no moment over 0.1 μB, so no cell has spin.", "tests": "On 15 ordered grain boundaries in 11 conductors, 25 Å of each crystal in the slab changed the resistance by at most 0.5%. Relaxing a region about 10 Å thicker around each of those boundaries changed its resistance by at most 2%. As a second code, SIESTA with TBtrans repeated 200 of our smaller ordered boundaries in PBEsol, on the same structures and by the same formula. Of those, 95 had a guest, and 183 were drawn at random. It gave no result on 2 more. Our DFT code's whole resistance differed from SIESTA's by a median 1.3%, and by at most 20%. In seven null tests, in which the guest was the host's own atom in a shaken supercell, the resistance came within 1.5% of the clean boundary's, and our margin for a real change is twice that. Without the refined run, what the guests add in the main method moved by a median 0.2% of the clean boundary's resistance, and by at most 3%, in 51 cells of 19 cases. A null test at copper's coherent twin was then 3.6% off, so without that run the margin is 7% at a boundary that reflects under a tenth.", "lab_check": "We found no usable measurement of what a known amount of an impurity adds to a boundary's resistance. On elemental metals' clean boundaries this method missed its lab check, as in earlier studies, since real polycrystals resisted up to several times as much.", "the_dilute_site": {"about": "In r²SCAN, PBEsol and RPBE, on r²SCAN's structures, scaled to each method's lattice, at a fixed length and at 0 K. A negative energy favours the boundary over the guest's lowest site in the bulk. In 20 tests, twice the area moved such an energy by about 0.04 eV on average (3 to 6% of the mean size), and by 0.2 eV at most. The lab check above isn't of these energies.", "sort": "in place of Mo", "distance_from_the_boundary's_plane_A": 0.59, "segregation_energy_eV": {"r²SCAN": -1.33, "PBEsol": -1.23, "RPBE": -1.29}}, "by_coverage": [{"guests_per_nm2": 1.63, "guests'_spacing_along_their_rows_and_between_those_A": [8.2, 7.5], "doubts": ["Some of these results are doubtful; see the notes after them."], "results": {"r²SCAN": {"specific_resistance_fOhm_m2": 0.892, "conductance_per_fOhm_m2": 0.5875, "perfect_crystal's_ballistic_conductance_per_fOhm_m2": 1.23, "percent_of_channels_reflected": 52.4, "program's_estimate_of_the_k_sum's_error_in_the_conductance_percent": 0.9}, "PBEsol": {"specific_resistance_fOhm_m2": 0.865, "conductance_per_fOhm_m2": 0.6055, "perfect_crystal's_ballistic_conductance_per_fOhm_m2": 1.27, "percent_of_channels_reflected": 52.4, "program's_estimate_of_the_k_sum's_error_in_the_conductance_percent": 0.9}, "LAK": {"specific_resistance_fOhm_m2": 0.929, "conductance_per_fOhm_m2": 0.5653, "perfect_crystal's_ballistic_conductance_per_fOhm_m2": 1.19, "percent_of_channels_reflected": 52.5, "program's_estimate_of_the_k_sum's_error_in_the_conductance_percent": 0.8}}, "clean_boundary's_specific_resistance_fOhm_m2": {"r²SCAN": 0.851, "PBEsol": 0.82, "LAK": 0.897}, "added_resistance_fOhm_m2": {"r²SCAN": 0.041, "PBEsol": 0.045, "LAK": 0.032}, "added_as_percent_of_the_clean": {"r²SCAN": 5, "PBEsol": 6, "LAK": 4}, "agreement": "All 3 methods with a value have it raise the resistance, by 4% to 6%.", "in_r²SCAN": {"guest's_neighbours_within_1.25_times_its_shortest_bonds_A": {"Mo": [2.74, 2.85, 2.86, 3.0, 3.0, 3.08, 3.08, 3.13, 3.13, 3.33, 3.46, 3.46, 3.47]}, "widening_over_the_clean_boundary_A": 0.02, "grains'_slide_from_the_start_A": 0.02, "largest_change_in_a_distance_under_3.5_A_from_the_start_A": 0.02, "guest's_Bader_charge_e": -0.38}, "notes_on_the_results": {"doubts": ["In r²SCAN and PBEsol and LAK this cell or the clean one lacks the second, refined self-consistent run, so their difference is less sure."]}}, {"guests_per_nm2": 3.27, "guests'_spacing_along_their_rows_and_between_those_A": [4.5, 6.9], "doubts": ["Some of these results are doubtful; see the notes after them."], "results": {"r²SCAN": {"specific_resistance_fOhm_m2": 0.935, "conductance_per_fOhm_m2": 0.574, "perfect_crystal's_ballistic_conductance_per_fOhm_m2": 1.24, "percent_of_channels_reflected": 53.7, "program's_estimate_of_the_k_sum's_error_in_the_conductance_percent": 0.8}, "PBEsol": {"specific_resistance_fOhm_m2": 0.926, "conductance_per_fOhm_m2": 0.5847, "perfect_crystal's_ballistic_conductance_per_fOhm_m2": 1.27, "percent_of_channels_reflected": 54.1, "program's_estimate_of_the_k_sum's_error_in_the_conductance_percent": 0.8}, "LAK": {"specific_resistance_fOhm_m2": 0.957, "conductance_per_fOhm_m2": 0.5572, "perfect_crystal's_ballistic_conductance_per_fOhm_m2": 1.19, "percent_of_channels_reflected": 53.3, "program's_estimate_of_the_k_sum's_error_in_the_conductance_percent": 0.8}}, "clean_boundary's_specific_resistance_fOhm_m2": {"r²SCAN": 0.851, "PBEsol": 0.82, "LAK": 0.897}, "added_resistance_fOhm_m2": {"r²SCAN": 0.084, "PBEsol": 0.106, "LAK": 0.061}, "added_as_percent_of_the_clean": {"r²SCAN": 10, "PBEsol": 13, "LAK": 7}, "agreement": "All 3 methods with a value have it raise the resistance, by 7% to 13%.", "in_r²SCAN": {"guest's_neighbours_within_1.25_times_its_shortest_bonds_A": {"Mo": [2.75, 2.87, 2.87, 3.02, 3.02, 3.12, 3.12, 3.14, 3.14, 3.36, 3.42, 3.48, 3.48]}, "widening_over_the_clean_boundary_A": 0.05, "grains'_slide_from_the_start_A": 0.08, "largest_change_in_a_distance_under_3.5_A_from_the_start_A": 0.08, "guest's_Bader_charge_e": -0.39}, "notes_on_the_results": {"doubts": ["In r²SCAN and PBEsol and LAK this cell or the clean one lacks the second, refined self-consistent run, so their difference is less sure."]}}], "the_boundary": {"about": "In r²SCAN, for the clean boundary in the periodic bicrystal. A bond joins atoms within 3.8 Å. An atom is disturbed if its neighbours lie, as a root mean square, over a tenth of the shortest bond from their places in either grain.", "lattice_constants_A": [3.151, 3.151, 3.151], "energy_J_m2": 2.155, "excess_volume_A3_per_A2": 0.3, "repeat's_area_A2": 30.6, "the_boundary's_plane_is": "no mirror or glide plane", "disturbed_atoms_per_nm2": 32.7, "net_bonds_missing_per_nm2": 13.1, "shortest_distances_A": {"bicrystal": {"Mo–Mo": 2.55}, "bulk": {"Mo–Mo": 2.73}}}, "structure_at_3.27_guests_per_nm2": {"guest's_place_among_the_atoms_between_counted_from_0": 21, "repeat_in_the_plane_A": [[4.4559, 0.0, 0.0], [0.0, 6.867, 0.0]], "lower_crystal": {"fills_the_heights_below_A": 4.005, "vectors_A": [[-4.4559, 0.0, 0.0], [0.0, -6.867, 0.0], [2.2279, 2.1685, 0.5111]], "atoms_A": [["Mo", 3.345, 3.52, 6.816]]}, "atoms_between_A": [["Mo", 1.117, 6.413, 4.262], ["Mo", 3.345, 1.717, 4.77], ["Mo", 1.117, 3.884, 5.286], ["Mo", 3.345, 6.053, 5.799], ["Mo", 1.117, 1.353, 6.304], ["Mo", 3.345, 3.517, 6.82], ["Mo", 1.117, 5.689, 7.323], ["Mo", 3.344, 0.981, 7.85], ["Mo", 1.116, 3.158, 8.356], ["Mo", 3.344, 5.328, 8.859], ["Mo", 1.116, 0.629, 9.378], ["Mo", 3.344, 2.799, 9.891], ["Mo", 1.116, 4.988, 10.355], ["Mo", 3.344, 0.268, 10.94], ["Mo", 1.116, 2.408, 11.419], ["Mo", 3.344, 4.64, 11.874], ["Mo", 1.116, 6.805, 12.482], ["Mo", 3.344, 2.017, 12.965], ["Mo", 1.115, 4.243, 13.273], ["Mo", 3.343, 3.835, 14.656], ["Mo", 1.115, 1.762, 14.665], ["Ag", 3.343, 6.589, 14.684], ["Mo", 1.115, 4.282, 16.036], ["Mo", 3.343, 2.044, 16.365], ["Mo", 1.115, 6.83, 16.854], ["Mo", 3.342, 4.67, 17.443], ["Mo", 1.114, 2.439, 17.904], ["Mo", 3.342, 0.297, 18.383], ["Mo", 1.114, 5.015, 18.963], ["Mo", 3.342, 2.828, 19.434], ["Mo", 1.114, 0.66, 19.948], ["Mo", 3.342, 5.357, 20.466], ["Mo", 1.114, 3.186, 20.967], ["Mo", 3.342, 1.011, 21.47], ["Mo", 1.114, 5.719, 22.003], ["Mo", 3.342, 3.548, 22.503], ["Mo", 1.114, 1.383, 23.019], ["Mo", 3.341, 6.082, 23.53], ["Mo", 1.113, 3.907, 24.037]], "upper_crystal": {"fills_the_heights_above_A": 24.296, "vectors_A": [[4.4559, 0.0, 0.0], [0.0, 6.867, 0.0], [-2.2279, -2.1685, 0.5111]], "atoms_A": [["Mo", 1.113, 3.187, 20.973]]}}, "run_times": ["r²SCAN relaxation between two leads, in our DFT code (67 atoms): 13 s on one H200.", "r²SCAN relaxation of a bicrystal and its third vector, in our DFT code, 2 runs (108 atoms): 139 to 225 s each on 32 vCPUs (Intel Xeon).", "r²SCAN relaxation between two leads, in our DFT code, 2 runs (67 to 134 atoms): 155 to 564 s each on 32 vCPUs (AMD EPYC, Intel Xeon).", "r²SCAN transmission in our DFT code, 3 runs (97 to 194 atoms): 1,701 to 5,481 s each on 32 vCPUs (Intel Xeon).", "PBEsol transmission in our DFT code, 3 runs (97 to 194 atoms): 1,096 to 3,193 s each on 32 vCPUs (AMD EPYC, AMD EPYC 9755, Intel Xeon).", "LAK transmission in our DFT code, 3 runs (97 to 194 atoms): 1,509 to 5,279 s each on 32 vCPUs (AMD EPYC, Intel Xeon).", "r²SCAN relaxation of a bicrystal and its third vector, in our DFT code, 2 runs (54 atoms): 66 to 76 s each on 16 vCPUs (AMD EPYC)."]}